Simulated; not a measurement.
{"property": "hyperfine couplings of a paramagnetic defect, as ESR and ENDOR would see them", "host": "germanium", "formula": "Ge", "defect": "C on a site of Ge next to N on a site of Ge", "symbol": "C_Ge–N_Ge", "charge": 0, "spin_S": "1/2", "method": "Every coupling is calculated by DFT, and not measured, in the plane-wave PAW program VASP 6.6.1 (a patched build), with the tensors as in Szász, Hornos, Marsman and Gali (Phys. Rev. B 88, 075202). Each is under its method's name: the screened hybrid HSE06; DD-PBE0, an unscreened hybrid with a share of 1/ε∞ = 0.065 of exact exchange (with ε∞ from HSE06 in our DFT code); the meta-GGA r²SCAN; or the GGA PBEsol. With less exact exchange a trapped carrier tends to spread further. The cell has 216 sites, on the measured lattice (at 298 K, doi:10.1107/S0021889875010965), with one mean-value k-point, a cutoff of 400 eV and the PAW files C, Ge_GW and N. The starting structure and the spin came from an earlier search over sites, shapes and spins, in r²SCAN and HSE06 in our DFT code. HSE06 relaxed it at that spin, aiming at forces under 0.05 eV/Å. Each method was then made self-consistent at that one structure and spin, from HSE06's orbitals. To show the one k-point's error, which is probably smaller in the hybrids, PBEsol was also run on a 2×2×2 Monkhorst–Pack mesh. The contact term includes VASP's perturbative term for the core's polarisation at C and N, which VASP finds with a GGA's potential in every method. It leaves out the frozen core's polarisation at Ge. No quadrupole coupling is given for Ge, as the field gradient there depends too much on the PAW file or on spin–orbit coupling. The calculation is scalar-relativistic, with no spin–orbit coupling, and so has no g shift and no orbital term. It has no vibrations either. Nuclear spins, moments and abundances are from EasySpin's table, after Stone (IAEA INDC(NDS)-0658 and 0650).", "lab_check": "For nuclei other than transition-metal guests' own, the method passed its check against 73 measured couplings of 45 centres: HSE06's median error in a coupling's size was 7%, with 65 within 30%. DD-PBE0's was 7%, r²SCAN's 10% and PBEsol's 19%. HSE06's median error in 16 measured quadrupole couplings' sizes was 8%, and 58 of 71 centres had the point group of their source's model. Signs weren't checked, and many of the measured values were read from abstracts or from others' tables. Another 8 measured centres have no finished calculation.", "known_error": "In tests in HSE06 on a few centres, the largest coupling of the atom with the most spin changed by up to 7% in a cell twice as large (5 centres, in SiC, AlN, Si₃N₄ and HfO₂), by up to 3% with a higher cutoff and finer grids (9 centres), and by under 1% when relaxed further (10). In the first two of those tests, weaker couplings changed by up to 11% and 6%. All of those were at the Γ point. For five more centres in smaller cells of InGaZnO₄, In₂O₃ and ZnO, three of them at a mean-value point, the higher cutoff and finer grids changed none by over 4%. In narrower gaps the spin reaches further, and the errors are larger: for Se⁺ in Si, in PBEsol, 512 sites on a mesh changed the nearest Si's coupling by about 20%, and a weaker one by over a factor of two. Each PAW file was tested on a few small radicals or free ions, against all-electron X2C in PySCF in the same functional, with the coupling's operator by our own code. Each isotope below has VASP's error in a for the worst test with s-like spin, and for the worst with pure p or d spin, whose a comes from polarisation alone, where there was such a test. Those errors are percentages of the all-electron HSE06 value, and a positive one lies on the side away from zero. With p or d spin, much of r²SCAN's and PBEsol's difference from HSE06 in a is this error in the core's treatment, so b and the atoms' spins compare the functionals more fairly. The field gradients weren't tested in that way. Quadrupole couplings of B, Zn, Ga, Ge and In may be somewhat off. Searching 61 defects again, with three times the random moves, found a lower state at 7 of their 183 stable charges (4%).", "definitions": "Couplings are for H = S·A·I, with the state's whole spin S, and include the sign of the isotope's magnetic moment. The isotropic part a is the contact term. The axial part b is half of the dipolar principal value of largest size, so an axial tensor has a + 2b along its axis and a − b across it. At g = 2, 28.0 MHz splits a line by 1 mT. Vzz is the electric field gradient's principal value of largest size, and η is |Vxx − Vyy|/|Vzz|. In the methods other than HSE06, b and Vzz are from the principal values whose axes lie nearest to HSE06's. An atom's spin is the net spin, in electrons, of all the space that is nearer to it than to any other atom, so a vacancy's is shared among its neighbours. The parts by angular momentum are those within its PAW sphere, which misses much of a diffuse orbital and can take in some of a neighbour's. Places are in Å from the defect's middle. They and the axes are in the Cartesian frame of the primitive cell below. A small v is a vacancy.", "notes": ["In PBEsol on the mesh a level is partly filled, or a filled one lies above an empty one, so there the state isn't a gapped ground state at this spin."], "structure_in_HSE06": {"in_words": "One C lies 0.61 Å from a 4-fold site of Ge, with 3 Ge at 1.99 Å. One N lies 0.56 Å from a 4-fold site of Ge, with 3 Ge at 1.94 to 1.95 Å. Those two atoms are 3.61 Å apart.", "atoms_as_element_x_y_z_spin": ["C -1.04 1.04 -1.04 0.66", "N 1.04 -1.04 1.04 0.01", "Ge 2.01 0.34 2.01 0.00", "Ge 2.01 -2.01 -0.34 0.00", "Ge -0.35 -2.01 2.01 0.00", "Ge -2.00 1.99 0.42 -0.01", "Ge -2.00 -0.42 -2.00 -0.01", "Ge 0.42 2.00 -2.00 -0.01"]}, "spin_on_all_atoms_by_element": {"HSE06": {"C": 0.66, "Ge": 0.33, "N": 0.01}, "DD-PBE0": {"C": 0.49, "Ge": 0.5, "N": 0.01}, "r²SCAN": {"C": 0.63, "Ge": 0.36, "N": 0.01}, "PBEsol": {"C": 0.32, "Ge": 0.66, "N": 0.01}, "PBEsol on the mesh": {"C": 0.38, "Ge": 0.61, "N": 0.01}}, "isotopes": {"¹³C": {"I": "1/2", "γ/2π_MHz/T": 10.708, "natural_abundance_percent": 1.07, "tests_on_radicals": {"with s-like spin": {"all_electron_a_in_HSE06_MHz": 288, "VASP's_error_percent": {"HSE06": 1, "r²SCAN": 9, "PBEsol": 5}}, "with pure p spin": {"all_electron_a_in_HSE06_MHz": 83.2, "VASP's_error_percent": {"HSE06": 5, "r²SCAN": 40, "PBEsol": 19}}, "VASP's_error_in_b_in_HSE06_percent": 3}}, "¹⁴N": {"I": "1", "γ/2π_MHz/T": 3.078, "Q_barn": 0.02044, "natural_abundance_percent": 99.632, "tests_on_radicals": {"with s-like spin": {"all_electron_a_in_HSE06_MHz": 127, "VASP's_error_percent": {"HSE06": 2, "r²SCAN": 13, "PBEsol": 5}}, "with pure p spin": {"all_electron_a_in_HSE06_MHz": 26.2, "VASP's_error_percent": {"HSE06": 6, "r²SCAN": 67, "PBEsol": 22}}, "VASP's_error_in_b_in_HSE06_percent": 3}}, "⁷³Ge": {"I": "9/2", "γ/2π_MHz/T": -1.49, "Q_barn": -0.19, "natural_abundance_percent": 7.73, "tests_on_radicals": {"with s-like spin": {"all_electron_a_in_HSE06_MHz": -209, "VASP's_error_percent": {"HSE06": 1, "r²SCAN": -2, "PBEsol": 1}}, "with pure p spin": {"all_electron_a_in_HSE06_MHz": -60.2, "VASP's_error_percent": {"HSE06": -3, "r²SCAN": -14, "PBEsol": 0}}, "VASP's_error_in_b_in_HSE06_percent": 1}}}, "about_the_shells": "No symmetry was imposed on the runs. The approximate point group has those of the crystal's operations that keep the nearby atoms within 0.07 Å (0.2 Å in a flexible network, if its bonds match), and the main spins and their couplings within 15%, in HSE06 or on a mesh if one was run. Spins and tensors are averaged over it, since the supercell and its k-point often have less symmetry than the defect. Where they split like nuclei by more than that, the group found is too low. A shell is the nuclei of one element that lie about as far from the defect's middle and whose principal values match within about 5% of the largest, by symmetry or by chance. Its values are their mean, and its place, neighbours and axis are those of one of them. Only the defect's own atoms, those with the most spin and the most strongly coupled are given, and none that lies nearly as close to the defect's image in the next cell. The values are for one frozen structure, whose spin can be gathered on fewer atoms than ESR finds. A real centre that hops or tunnels between like distortions shows their average, and one on another of the host's sites may differ.", "approximate_point_group": "C3v", "shells": [{"nucleus": "¹³C", "count": 1, "role": "the defect's own and the one with the most spin in HSE06", "place_Å": "-1.04 1.04 -1.04", "neighbours": "3 Ge at 1.99 Å", "spin_on_each_atom": {"HSE06": 0.659, "DD-PBE0": 0.489, "r²SCAN": 0.627, "PBEsol": 0.324, "PBEsol on the mesh": 0.379}, "spin_in_its_sphere_in_HSE06": {"s": 0.025, "p": 0.325}, "isotropic_a_MHz": {"HSE06": 101, "DD-PBE0": 61.2, "r²SCAN": 152, "PBEsol": 38.6, "PBEsol on the mesh": 45.9}, "core's_part_of_a_in_HSE06_MHz": -68.6, "axial_b_MHz": {"HSE06": 56.3, "DD-PBE0": 42.8, "r²SCAN": 55.5, "PBEsol": 27.4, "PBEsol on the mesh": 32.0}, "principal_values_in_HSE06_MHz": [214, 44.9, 44.9], "axis_of_b_in_HSE06": "0.58 -0.58 0.58"}, {"nucleus": "¹⁴N", "count": 1, "role": "the defect's own", "place_Å": "1.04 -1.04 1.04", "from_the_nearest_atom_with_the_most_spin_Å": 3.61, "neighbours": "3 Ge at 1.94 to 1.95 Å", "spin_on_each_atom": {"HSE06": 0.009, "DD-PBE0": 0.009, "r²SCAN": 0.011, "PBEsol": 0.011, "PBEsol on the mesh": 0.013}, "spin_in_its_sphere_in_HSE06": {"s": 0.001, "p": 0.004}, "isotropic_a_MHz": {"HSE06": 3.91, "DD-PBE0": 4.96, "r²SCAN": 5.09, "PBEsol": 6.78, "PBEsol on the mesh": 5.03}, "core's_part_of_a_in_HSE06_MHz": -0.18, "axial_b_MHz": {"HSE06": 0.31, "DD-PBE0": 0.16, "r²SCAN": 0.34, "PBEsol": 0.13, "PBEsol on the mesh": 0.34}, "principal_values_in_HSE06_MHz": [4.53, 3.6, 3.6], "axis_of_b_in_HSE06": "0.58 -0.58 0.58", "quadrupole_coupling_eQVzz/h_MHz": {"HSE06": -4.71, "DD-PBE0": -4.48, "r²SCAN": -4.55, "PBEsol": -4.24, "PBEsol on the mesh": -4.17}, "η_in_HSE06": 0.0}, {"nucleus": "⁷³Ge", "count": 3, "place_Å": "-3.54 3.53 -0.74", "from_the_nearest_atom_with_the_most_spin_Å": 3.54, "neighbours": "4 Ge at 2.44 to 2.47 Å", "spin_on_each_atom": {"HSE06": 0.042, "DD-PBE0": 0.04, "r²SCAN": 0.042, "PBEsol": 0.033, "PBEsol on the mesh": 0.034}, "spin_in_its_sphere_in_HSE06": {"s": 0.005, "p": 0.024, "d": 0.001}, "isotropic_a_MHz": {"HSE06": -14.0, "DD-PBE0": -11.0, "r²SCAN": -14.2, "PBEsol": -9.77, "PBEsol on the mesh": -10.9}, "axial_b_MHz": {"HSE06": -2.73, "DD-PBE0": -2.56, "r²SCAN": -2.75, "PBEsol": -2.02, "PBEsol on the mesh": -2.07}, "principal_values_in_HSE06_MHz": [-19.5, -11.4, -11.1], "axis_of_b_in_HSE06": "0.60 -0.60 0.53"}, {"nucleus": "⁷³Ge", "count": 3, "place_Å": "0.42 2.00 -2.00", "from_the_nearest_atom_with_the_most_spin_Å": 1.99, "neighbours": "1 C at 1.99 Å and 3 Ge at 2.47 to 2.50 Å", "spin_on_each_atom": {"HSE06": -0.011, "DD-PBE0": -0.001, "r²SCAN": -0.015, "PBEsol": 0.004, "PBEsol on the mesh": 0.004}, "spin_in_its_sphere_in_HSE06": {"s": -0.004, "p": -0.02, "d": 0.011}, "isotropic_a_MHz": {"HSE06": 13.2, "DD-PBE0": 8.26, "r²SCAN": 9.51, "PBEsol": 5.41, "PBEsol on the mesh": 5.63}, "axial_b_MHz": {"HSE06": -0.52, "DD-PBE0": -0.22, "r²SCAN": -0.62, "PBEsol": -0.05, "PBEsol on the mesh": -0.08}, "principal_values_in_HSE06_MHz": [14.0, 13.5, 12.2], "axis_of_b_in_HSE06": "0.00 0.71 0.71"}, {"nucleus": "⁷³Ge", "count": 3, "place_Å": "-4.93 -0.72 -4.93", "from_the_nearest_atom_with_the_most_spin_Å": 5.78, "neighbours": "4 Ge at 2.45 Å", "spin_on_each_atom": {"HSE06": 0.015, "DD-PBE0": 0.014, "r²SCAN": 0.015, "PBEsol": 0.012, "PBEsol on the mesh": 0.013}, "spin_in_its_sphere_in_HSE06": {"s": 0.001, "p": 0.008}, "isotropic_a_MHz": {"HSE06": -3.09, "DD-PBE0": -2.84, "r²SCAN": -3.48, "PBEsol": -3.37, "PBEsol on the mesh": -3.48}, "axial_b_MHz": {"HSE06": -0.92, "DD-PBE0": -0.87, "r²SCAN": -0.93, "PBEsol": -0.7, "PBEsol on the mesh": -0.75}, "principal_values_in_HSE06_MHz": [-4.93, -2.3, -2.05], "axis_of_b_in_HSE06": "0.63 0.46 0.63"}, {"nucleus": "⁷³Ge", "count": 6, "place_Å": "-0.69 3.41 2.01", "from_the_nearest_atom_with_the_most_spin_Å": 3.88, "neighbours": "4 Ge at 2.44 to 2.50 Å", "spin_on_each_atom": {"HSE06": 0.008, "DD-PBE0": 0.009, "r²SCAN": 0.009, "PBEsol": 0.009, "PBEsol on the mesh": 0.009}, "spin_in_its_sphere_in_HSE06": {"s": 0.001, "p": 0.005}, "isotropic_a_MHz": {"HSE06": -3.63, "DD-PBE0": -3.22, "r²SCAN": -3.95, "PBEsol": -2.89, "PBEsol on the mesh": -3.84}, "axial_b_MHz": {"HSE06": -0.47, "DD-PBE0": -0.49, "r²SCAN": -0.5, "PBEsol": -0.45, "PBEsol on the mesh": -0.43}, "principal_values_in_HSE06_MHz": [-4.58, -3.22, -3.1], "axis_of_b_in_HSE06": "0.63 0.58 0.51"}, {"nucleus": "⁷³Ge", "count": 3, "place_Å": "-6.38 3.54 -3.54", "from_the_nearest_atom_with_the_most_spin_Å": 6.4, "neighbours": "4 Ge at 2.44 to 2.45 Å", "spin_on_each_atom": {"HSE06": 0.007, "DD-PBE0": 0.01, "r²SCAN": 0.008, "PBEsol": 0.01, "PBEsol on the mesh": 0.009}, "spin_in_its_sphere_in_HSE06": {"s": 0.001, "p": 0.004}, "isotropic_a_MHz": {"HSE06": -1.98, "DD-PBE0": -1.53, "r²SCAN": -2.17, "PBEsol": -1.31, "PBEsol on the mesh": -1.67}, "axial_b_MHz": {"HSE06": -0.48, "DD-PBE0": -0.67, "r²SCAN": -0.55, "PBEsol": -0.68, "PBEsol on the mesh": -0.64}, "principal_values_in_HSE06_MHz": [-2.93, -1.51, -1.49], "axis_of_b_in_HSE06": "0.58 -0.57 0.57"}, {"nucleus": "⁷³Ge", "count": 3, "place_Å": "-6.35 6.35 -0.70", "from_the_nearest_atom_with_the_most_spin_Å": 7.51, "neighbours": "4 Ge at 2.45 Å", "spin_on_each_atom": {"HSE06": 0.006, "DD-PBE0": 0.007, "r²SCAN": 0.007, "PBEsol": 0.008, "PBEsol on the mesh": 0.007}, "spin_in_its_sphere_in_HSE06": {"p": 0.003}, "isotropic_a_MHz": {"HSE06": -1.31, "DD-PBE0": -1.09, "r²SCAN": -1.65, "PBEsol": -1.31, "PBEsol on the mesh": -1.25}, "axial_b_MHz": {"HSE06": -0.4, "DD-PBE0": -0.48, "r²SCAN": -0.46, "PBEsol": -0.48, "PBEsol on the mesh": -0.44}, "principal_values_in_HSE06_MHz": [-2.11, -0.95, -0.86], "axis_of_b_in_HSE06": "0.62 -0.62 0.47"}], "agreement_between_methods": {"about": "Each is against HSE06. The overlap is 1 − Σ|s − s′|/Σ(|s| + |s′|) over all atoms, and is 1 where their spins are the same. The counts and the mean are over the shells above that have a principal value of 5 MHz or more in HSE06, and the mean is of the changes' sizes, in the principal value whose axis lies nearest to that of HSE06's largest.", "DD-PBE0": {"overlap_of_the_atoms'_spins": 0.83, "shells_with_the_same_sign_of_a": "3 of 3", "same_strongest_shell": true, "mean_change_in_the_largest_principal_value_percent": 29}, "r²SCAN": {"overlap_of_the_atoms'_spins": 0.96, "shells_with_the_same_sign_of_a": "3 of 3", "same_strongest_shell": true, "mean_change_in_the_largest_principal_value_percent": 17}, "PBEsol": {"overlap_of_the_atoms'_spins": 0.64, "shells_with_the_same_sign_of_a": "3 of 3", "same_strongest_shell": true, "mean_change_in_the_largest_principal_value_percent": 50}}, "host_crystal": {"space_group": "Fd-3m", "primitive_cell_Å": ["0.0000 2.8289 -2.8289", "-2.8285 -2.8288 0.0000", "0.0000 2.8289 2.8289"], "supercell_matrix": [[3, 6, 3], [3, 0, 3], [3, 0, -3]], "nearest_image_Å": 17}, "run_times": ["a rough start in PBEsol or PBEsol+U, an HSE06 relaxation, and the couplings in HSE06 and then in the three other methods, and in PBEsol on a mesh, in VASP (216 atoms): 20,492 s on 32 vCPUs (AMD EPYC)."]}